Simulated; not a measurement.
{"formula": "Ca2La3Ir2", "space_group": "C2/m", "property": "electric field gradients and quadrupole couplings", "method": {"name": "r²SCAN", "program": "dft", "known_error": "These runs use's own PAW data, which differ from the ground state's."}, "notes": ["The gradients are for atoms at rest. Vzz is the tensor's principal value of largest size. A coupling is the size of eQVzz/h, for the isotope's tabulated quadrupole moment Q (Stone, IAEA, INDC(NDS)-0833, 2021). A site's number counts its element's sites in the structure's order.", "Spin–orbit coupling is left out, which can move the gradients at and beside Ir. In our tests it moved some heavy elements' by next to nothing, and Bi's in Bi₂Se₃ by over half."], "caution": "Some of these results are doubtful; see the notes after them.", "structure": {"cell": {"a": 12.899, "b": 3.983, "c": 9.45, "beta": 118.55}, "sites": [["Ca", "4i", 0.3207, 0, 0.1942], ["La", "2a", 0, 0, 0], ["La", "4i", 0.1178, 0, 0.4295], ["Ir", "4i", 0.3309, 0, 0.748]], "relaxed_in": "r²SCAN", "starting_structure": "a calculated one from the Alexandria database"}, "values": {"sites": {"Ca": {"Vzz_1e21_V_per_m2": 2.81, "asymmetry": 0.49, "isotope": "43Ca", "quadrupole_coupling_size_MHz": 2.77, "highest_NQR_line_MHz": 0.578}, "La1": {"Vzz_1e21_V_per_m2": 11.9, "asymmetry": 0.04, "isotope": "139La", "quadrupole_coupling_size_MHz": 59.1, "highest_NQR_line_MHz": 12.7}, "La2": {"Vzz_1e21_V_per_m2": 5.27, "asymmetry": 0.67, "isotope": "139La", "quadrupole_coupling_size_MHz": 26.3, "highest_NQR_line_MHz": 5.36}, "Ir": {"Vzz_1e21_V_per_m2": -11.1, "asymmetry": 0.03, "Vzz_axis": "at 50° to its shortest bond (to La)", "isotope": "191Ir", "quadrupole_coupling_size_MHz": 219, "highest_NQR_line_MHz": 109}}}, "ground_state": {"method": "r²SCAN", "program": "dft", "energy_above_hull_meV_per_atom": 28, "magnetic_order": "none"}, "notes_on_the_results": {"notes": ["By Löwdin's projections in the DFT code, Ir's d orbitals hold 8.16 electrons, and dxy + dx²−y² − (dxz + dyz)/2 − dz² is 0.00, with z along the axis of Vzz. These counts move charge from anions to cations, so they compare only between sites with like neighbours, and to about 0.03 electron. A positive imbalance makes Vzz more positive, but uneven p orbitals, which aren't counted, often outweigh it.", "The gradient at Ir is less sure than the known error says.", "At Ca, La1 and La2, a coarser mesh of k-points may change the gradient by up to a quarter, or by 0.04 × 10²¹ V/m² where it is small."]}, "run_times": {"this_property": ["r²SCAN single point with electric field gradients (7 atoms, 2,100 k-points): 85 s on 16 vCPUs (Intel Xeon).", "r²SCAN single point with electric field gradients on a coarser k-mesh as a check (7 atoms, 972 k-points): 52 s on 4 vCPUs (Intel Xeon).", "r²SCAN single point (7 atoms, 432 k-points): 14 s on 16 vCPUs (AMD EPYC).", "Together these used 30 vCPU-minutes."]}}